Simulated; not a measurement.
{"formula": "PbInSnBr5", "space_group": "C2/c", "property": "electric field gradients and quadrupole couplings", "method": {"name": "r²SCAN+rVV10", "program": "dft", "known_error": "In our tests on 74 crystals, 83 quadrupole couplings of various elements lay typically 10% from the measured ones, and within 25% four times in five, though small ones can be far off."}, "notes": ["The gradients are for atoms at rest. Vzz is the tensor's principal value of largest size. A coupling is the size of eQVzz/h, for the isotope's tabulated quadrupole moment Q (Stone, IAEA, INDC(NDS)-0833, 2021). A site's number counts its element's sites in the structure's order.", "Spin–orbit coupling is left out, which can move the gradients at and beside Pb, In and Sn. In our tests it moved some heavy elements' by next to nothing, and Bi's in Bi₂Se₃ by over half.", "We haven't compared a gradient at Pb with measurement, so the known error doesn't cover it.", "The remaining notes are on the crystal's structure and ground state.", "Without spin–orbit coupling, the gap in r²SCAN+rVV10 of a halide of Tl or Pb is typically about 10% too narrow.", "With spin–orbit coupling a gap in r²SCAN+rVV10 is usually too narrow, so it needn't be nearer the real one than the gap without."], "caution": "Some of these results are doubtful; see the notes after them.", "structure": {"cell": {"a": 10.662, "b": 11.816, "c": 10.114, "beta": 112.26}, "sites": [["Pb", "4c", 0.25, 0.25, 0], ["In", "4e", 0, 0.0748, 0.25], ["Sn", "4e", 0, 0.5074, 0.25], ["Br", "4e", 0, 0.8148, 0.25], ["Br", "8f", 0.014, 0.342, 0.0676], ["Br", "8f", 0.2046, 0.0115, 0.0874]], "relaxed_in": "r²SCAN+rVV10", "starting_structure": "a calculated one from the Alexandria database"}, "values": {"sites": {"Pb": {"Vzz_1e21_V_per_m2": 11.7, "asymmetry": 0.59}, "In": {"Vzz_1e21_V_per_m2": 4.46, "asymmetry": 0.59, "isotope": "115In", "quadrupole_coupling_size_MHz": 83.3, "highest_NQR_line_MHz": 13.5}, "Sn": {"Vzz_1e21_V_per_m2": -7.97, "asymmetry": 0.27}, "Br1": {"Vzz_1e21_V_per_m2": -19.0, "asymmetry": 0.87, "Vzz_axis": "at 83° to its shortest bond (to Pb)", "isotope": "79Br", "quadrupole_coupling_size_MHz": 141, "highest_NQR_line_MHz": 79.1}, "Br2": {"Vzz_1e21_V_per_m2": 22.2, "asymmetry": 0.21, "Vzz_axis": "at 13° to its shortest bond (to Sn)", "isotope": "79Br", "quadrupole_coupling_size_MHz": 166, "highest_NQR_line_MHz": 83.4}, "Br3": {"Vzz_1e21_V_per_m2": -6.9, "asymmetry": 0.91, "Vzz_axis": "at 87° to its shortest bond (to Sn)", "isotope": "79Br", "quadrupole_coupling_size_MHz": 51.5, "highest_NQR_line_MHz": 29.1}}}, "ground_state": {"method": "r²SCAN+rVV10", "program": "dft", "energy_above_hull_meV_per_atom": 83, "magnetic_order": "none"}, "notes_on_the_results": {"notes": ["By Löwdin's projections, Br1's p orbital along the axis of Vzz holds 1.93 electrons, and the two across it 1.73 each on average; Br2's p orbital along the axis of Vzz holds 1.62 electrons, and the two across it 1.87 each on average; Br3's p orbital along the axis of Vzz holds 1.84 electrons, and the two across it 1.76 each on average. These counts move charge from anions to cations, so they compare only between sites with like neighbours, and to about 0.03 electron. In our tests such counts followed large changes of a gradient, but not always those of about 10%.", "Where the asymmetry is near 1, Vzz's sign and axis say little."]}, "run_times": {"this_property": ["r²SCAN+rVV10 single point with electric field gradients (16 atoms, 96 k-points): 18 s on 16 vCPUs (Intel Xeon).", "r²SCAN+rVV10 single point (16 atoms, 96 k-points): 19 s on 16 vCPUs (AMD EPYC).", "Together these used 9.9 vCPU-minutes."]}}